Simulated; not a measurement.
{"formula": "Pt2CuSn4", "space_group": "R-3m", "property": "electric field gradients and quadrupole couplings", "method": {"name": "r²SCAN", "program": "dft", "known_error": "These runs use's own PAW data, which differ from the ground state's."}, "notes": ["The gradients are for atoms at rest. Vzz is the tensor's principal value of largest size. A coupling is the size of eQVzz/h, for the isotope's tabulated quadrupole moment Q (Stone, IAEA, INDC(NDS)-0833, 2021). A site's number counts its element's sites in the structure's order.", "Spin–orbit coupling is left out, which can move the gradients at and beside Pt and Sn. In our tests it moved some heavy elements' by next to nothing, and Bi's in Bi₂Se₃ by over half.", "We haven't compared a gradient at Pt with measurement, so the known error doesn't cover it."], "caution": "Some of these results are doubtful; see the notes after them.", "values": {"sites": {"Pt": {"Vzz_1e21_V_per_m2": -3.55, "asymmetry": 0.0, "Vzz_axis": "along c (along its bonds to Cu and Sn)"}, "Cu": {"Vzz_1e21_V_per_m2": -6.49, "asymmetry": 0.0, "isotope": "63Cu", "quadrupole_coupling_size_MHz": 34.5, "highest_NQR_line_MHz": 17.3}, "Sn1": {"Vzz_1e21_V_per_m2": 6.59, "asymmetry": 0.0}, "Sn2": {"Vzz_1e21_V_per_m2": 9.84, "asymmetry": 0.0}}}, "structure": {"cell": {"a": 4.339, "c": 26.901}, "sites": [["Pt", "6c", 0, 0, 0.0958], ["Cu", "3a", 0, 0, 0], ["Sn", "6c", 0, 0, 0.2014], ["Sn", "6c", 0, 0, 0.3802]], "relaxed_in": "r²SCAN", "starting_structure": "a calculated one from the Alexandria database"}, "ground_state": {"method": "r²SCAN", "program": "dft", "energy_above_hull_meV_per_atom": 12, "magnetic_order": "none"}, "notes_on_the_results": {"notes": ["By Löwdin's projections in the DFT code, Pt's d orbitals hold 9.06 electrons, and dxy + dx²−y² − (dxz + dyz)/2 − dz² is +0.02, with z along the axis of Vzz. These counts move charge from anions to cations, so they compare only between sites with like neighbours, and to about 0.03 electron. A positive imbalance makes Vzz more positive, but uneven p orbitals, which aren't counted, often outweigh it.", "The gradient at Pt is what is left of large parts that cancel.", "At Cu, Sn1 and Sn2, a coarser mesh of k-points may change the gradient by up to a quarter, or by 0.04 × 10²¹ V/m² where it is small."]}, "run_times": {"this_property": ["r²SCAN single point with electric field gradients (7 atoms, 3,200 k-points): 1.7 min on 4 vCPUs (Intel Xeon).", "r²SCAN single point with electric field gradients on a coarser k-mesh as a check (7 atoms, 1,350 k-points): 59 s on 4 vCPUs (Intel Xeon).", "r²SCAN single point (7 atoms, 722 k-points): 29 s on 4 vCPUs (AMD EPYC).", "Together these used 13 vCPU-minutes."]}}